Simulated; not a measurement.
{"formula": "Mg5Se4S", "space_group": "Immm", "property": "Bader charges", "method": {"name": "r²SCAN, with Bader's analysis of the density", "program": "our DFT code", "known_error": "In our tests on over 100 crystals, our DFT code's and VASP's mean charges of an element differed by 0.01 e in the median, and by about 0.3 e at most, in perchlorates, where our DFT code's match a calculation with all the electrons."}, "notes": ["A Bader charge is not an oxidation state: in a salt it's usually smaller, and in an alloy it also counts how the atoms share the space.", "Our own script averages the atoms' charges, and gives any maximum of the density on a bond between two like atoms of a non-metal or metalloid to those atoms.", "The remaining notes are on the crystal's structure and ground state.", "The gap in r²SCAN is typically 20 to 30% too narrow, by our tests."], "structure": {"cell": {"a": 3.83, "b": 5.422, "c": 19.167}, "sites": [["Mg", "2a", 0, 0, 0], ["Mg", "4i", 0, 0, 0.2016], ["Mg", "4i", 0, 0, 0.4055], ["Se", "4j", 0.5, 0, 0.0991], ["Se", "4j", 0.5, 0, 0.302], ["S", "2d", 0.5, 0, 0.5]], "relaxed_in": "r²SCAN", "starting_structure": "a calculated one from the Alexandria database"}, "values": {"mean_charges_e": {"Mg": 1.69, "Se": -1.69, "S": -1.73}, "mean_basin_volumes_Å3": {"Mg": 6.0, "Se": 34.4, "S": 31.6}}, "ground_state": {"method": "r²SCAN", "program": "our DFT code", "energy_above_hull_meV_per_atom": 17, "magnetic_order": "none"}, "run_times": {"this_property": ["Our DFT code, r²SCAN single point with Bader charges (10 atoms, 240 k-points): 14 s on 4 vCPUs (AMD EPYC)."]}}